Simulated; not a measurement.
{"formula": "Pd2As", "space_group": "Cmc2_1", "property": "surface energy and work function", "of": {"face": "(0 0 1)", "terminations": ["Pd, with As at 0.57 Å beneath it as cut", "Pd, with Pd at 0.14 Å and Pd at 1.05 Å beneath it as cut"]}, "method": {"name": "r²SCAN on a slab", "program": "dft", "known_error": "In our r²SCAN tests, work functions were 0.2 eV too low on average and up to 0.7 (37 faces of 16 crystals), and five elements' mean surface energies within 21% of measurement; compounds' are untested."}, "notes": ["The surface stress is rough: in our test on one face of a metal, it went from 0.8 to 1.9 N/m with the mesh and the thickness.", "The cut breaks 21.0 Pd–As (2.48 to 2.76 Å) and 21.0 Pd–Pd (2.80 to 2.90 Å) bonds per nm², for the two new faces together.", "The slab's two sides differ, so its energy and stress are their means, and any pair of numbers is in the order of the terminations.", "The slab is bare and stoichiometric. A learned potential (PET-OMat) chose its cut and starting positions, from which r²SCAN relaxed it, with its middle held. A reconstruction may have been missed, and no other thickness was tried."], "structure": {"cell": {"a": 3.384, "b": 16.879, "c": 6.575}, "sites": [["Pd", "4a", 0, 0.04, 0], ["Pd", "4a", 0, 0.1677, 0.3727], ["Pd", "4a", 0, 0.3233, 0.5218], ["Pd", "4a", 0, 0.4161, 0.159], ["As", "4a", 0, 0.2016, 0.7533], ["As", "4a", 0, 0.4414, 0.7866]], "relaxed_in": "r²SCAN", "starting_structure": "a measured one from the Crystallography Open Database", "slab": {"atoms": 24, "thickness_A": 13.1, "surface_cell": {"a": 3.38, "b": 8.61, "gamma": 101.3}}}, "values": {"mean_surface_energy_J_per_m2": 1.22, "work_function_eV": [4.65, 4.54], "mean_tensile_surface_stress_averaged_over_directions_N_per_m": 1.7, "outer_atoms_move_out_from_slab_middle_A": [{"Pd": -0.22}, {"Pd": -0.17}]}, "ground_state": {"method": "r²SCAN", "program": "dft", "energy_above_hull_meV_per_atom": 1, "magnetic_order": "none"}, "notes_on_the_results": {"notes": ["Another cut of this face gives 1.24 J/m², as the mean of its two sides."]}, "run_times": {"this_property": ["The learned potential PET-OMat, first guess at the structure, which DFT may not use (12 atoms): 9 s on 4 vCPUs (AMD EPYC).", "The learned potential PET-OMat, screening and relaxations of candidate slabs, 3 runs (at most 112 atoms): from 60 s (1 face) to 6.6 min (15 faces) on 16 vCPUs (AMD EPYC), summing to 9.0 min.", "r²SCAN relaxation in a fixed cell, 4 runs (cell with vacuum): from 49 s (24 atoms, 66 k-points, 5 steps) to 3.8 min (84 atoms, 18 k-points, 6 steps) on 16 vCPUs (AMD EPYC), summing to 7.3 min.", "r²SCAN single point, 7 runs: from 52 s (24 atoms, 144 k-points, cell with vacuum) to 4.9 min (84 atoms, 36 k-points, cell with vacuum) on 16 vCPUs (AMD EPYC), summing to 13 min.", "Together these used 7.9 vCPU-hours.", "These runs were for 4 cuts of its faces together."]}}